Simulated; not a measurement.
{"formula": "Na3LiPu2Se6", "space_group": "C2/m", "property": "band gap", "method": {"name": "HSE06, without phonons or spin–orbit coupling", "program": "dft", "known_error": "We have no test on such magnets, and in our tests on four magnetic dioxides of actinides HSE06 missed the measured gap by 0.3 eV on average."}, "notes": ["The least direct gap is taken within one spin.", "HSE06's band edges were sought on its k-mesh, at points where the ground state's bands lie at or near their edges, and where its own levels pointed to a narrower gap. So a place that symmetry doesn't fix is usually taken from those bands, and is only rough.", "Spin–orbit coupling, which is left out, splits a partly filled f shell, and may change this gap markedly.", "Coordinates of k are in the reciprocal axes of the conventional cell.", "The remaining notes are on the crystal's structure and ground state.", "A partly filled 5f shell has several states in r²SCAN, and a calculation can end in one that is up to 0.1 eV per atom above the lowest, with another gap and another ranking of the magnetic orders.", "r²SCAN puts the filled 5f levels of plutonium too high and the empty ones too low, so the real gap may be much wider than r²SCAN's.", "r²SCAN+rVV10 can choose the wrong magnetic order, or give one to a crystal that really has none."], "caution": "The crystal's structure or ground state is in some doubt; see the notes after the results.", "structure": {"cell": {"a": 7.076, "b": 12.429, "c": 7.184, "beta": 109.53}, "sites": [["Na", "2a", 0, 0, 0], ["Na", "4g", 0, 0.337, 0], ["Li", "2d", 0, 0.5, 0.5], ["Pu", "4h", 0, 0.1667, 0.5], ["Se", "4i", 0.2357, 0, 0.7299], ["Se", "8j", 0.2466, 0.3292, 0.7297]], "relaxed_in": "r²SCAN+rVV10", "starting_structure": "a calculated one from the Alexandria database"}, "values": {"band_gap_eV": 1.15, "gap_type": "indirect", "valence_top_at": "zone-boundary point k = (0.5, 0.5, −0.5)", "conduction_bottom_at": "near k = (0.12, 0.04, 0.21)", "least_direct_gap_eV": 1.39, "least_direct_gap_at": "zone-boundary point k = (0, 0, 0.5)", "band_gap_with_spin_orbit_eV": null}, "ground_state": {"method": "r²SCAN+rVV10", "program": "dft", "energy_above_hull_meV_per_atom": 12, "band_gap_eV": 0.42, "band_gap_with_spin_orbit_eV": 0.34, "magnetic_order": "ferromagnetic"}, "notes_on_the_results": {"notes": ["Both edges belong to the majority spin.", "HSE06 with spin–orbit coupling isn't set up here for magnets. The change that the coupling makes in r²SCAN+rVV10 would leave a gap of 1.07 eV, but what it does to this partly filled shell there needn't hold in HSE06.", "The remaining notes are on the crystal's structure and ground state.", "The ground state's moments on plutonium are the spins alone, without the orbital moments that spin–orbit coupling brings. The real moments on plutonium, and their order, may be quite different, or they may vanish."]}, "run_times": {"this_property": ["HSE06 single point with band energies, 2 runs (12 atoms, 3×3×3 k-mesh, bands at 7 k-points, spin-polarised): 5.7 to 12 min each on 16 vCPUs.", "PBEsol+U single point, 2 runs (12 atoms, 8 k-points, spin-polarised): 14 to 85 s each on 4 vCPUs (Intel Xeon).", "PBEsol+U search for the lowest filling of the orbitals (12 atoms, 8 k-points, spin-polarised, light settings): 6.0 min on 4 vCPUs (Intel Xeon).", "Together these used 5.1 vCPU-hours."]}}